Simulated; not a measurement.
{"conductor": "Al (fcc)", "boundary": "Σ5 (310)[001] symmetric tilt boundary", "disorientation_deg": 36.9, "guest": "F", "series": ["The resistance that guests add to the Σ5 (310)[001] symmetric tilt boundary of Al (fcc)", "The resistance that F adds to conductors' grain boundaries"], "method": "Landauer transmission at zero bias between two semi-infinite perfect crystals, from plane-wave PAW DFT in our DFT code, in r²SCAN, PBEsol and LAK (the meta-GGA of Lebeda, Aschebrock and Kümmel), all on one structure. The junction's potential comes from a slab of 80 atoms, with about 15 Å or more of each crystal, k-points that span 38 Å or more, a Gaussian smearing of 0.1 eV and no search for lower electronic states. Each crystal's potential comes from a bulk run of its own. The plane waves fade out smoothly around 570 eV in r²SCAN, 510 eV in PBEsol and 570 eV in LAK. The conductance per area, G, is averaged over the electrons' energies at 300 K, with the atoms at rest, and is summed over 809 inequivalent k-points in r²SCAN, which the program refined. With G₁ and G₂ the perfect crystals' ballistic conductances, the specific resistance is 1/G − (1/G₁ + 1/G₂)/2, a formula that takes the arriving electrons' directions to be randomised. 1 fΩ m² is 10⁻¹⁵ Ω m². Those sizes and methods are of the cell with 3.96 guests per nm². The clean boundary has the same cutoffs, in its own repeat.", "structure_found_by": "The clean boundary is flat, ordered and at 0 K. 11,416 trials on interatomic potentials, ranked by the learned potential PET-MAD, proposed its forms. r²SCAN relaxed the best in a periodic bicrystal, whose boundaries are about 14 Å apart, and this is the lowest that ended soundly, or the simplest that ties with it. It was then set between two perfect crystals at r²SCAN's lattice, which were held at the offset of that bicrystal's grains, and r²SCAN relaxed the 21 Å between them again, in a slab with about 7 Å or more of each. At 0.99 guests per nm², a learned potential proposed the guest's sites, r²SCAN relaxed 7 of them, and the lowest sound one was taken. Each denser cell starts from that site in a smaller repeat, with no new search, so it needn't be the lowest form at its coverage, and whether it would form wasn't calculated. Every cell was relaxed as a bicrystal with guests at one of its two boundaries, whose grains could part and slide, and then between perfect crystals as the clean one was. The guests are an ordered array, and not a random one. The dilute guest had no moment over 0.1 μB, so no cell has spin.", "tests": "On 15 ordered grain boundaries in 11 conductors, 25 Å of each crystal in the slab changed the resistance by at most 0.5%. Relaxing a region about 10 Å thicker around each of those boundaries changed its resistance by at most 2%. As a second code, SIESTA with TBtrans repeated 200 of our smaller ordered boundaries in PBEsol, on the same structures and by the same formula. Of those, 95 had a guest, and 183 were drawn at random. It gave no result on 2 more. Our DFT code's whole resistance differed from SIESTA's by a median 1.3%, and by at most 20%. In seven null tests, in which the guest was the host's own atom in a shaken supercell, the resistance came within 1.5% of the clean boundary's, and our margin for a real change is twice that. Without the refined run, what the guests add in the main method moved by a median 0.2% of the clean boundary's resistance, and by at most 3%, in 51 cells of 19 cases. A null test at copper's coherent twin was then 3.6% off, so without that run the margin is 7% at a boundary that reflects under a tenth.", "lab_check": "We found no usable measurement of what a known amount of an impurity adds to a boundary's resistance. On elemental metals' clean boundaries this method missed its lab check, as in earlier studies, since real polycrystals resisted up to several times as much.", "the_dilute_site": {"about": "In r²SCAN, PBEsol and RPBE, on r²SCAN's structures, scaled to each method's lattice, at a fixed length and at 0 K. A negative energy favours the boundary over the guest's lowest site in the bulk. In 20 tests, twice the area moved such an energy by about 0.04 eV on average (3 to 6% of the mean size), and by 0.2 eV at most. The lab check above isn't of these energies.", "sort": "in place of Al", "distance_from_the_boundary's_plane_A": 0.2, "segregation_energy_eV": {"r²SCAN": -0.71, "PBEsol": -0.55, "RPBE": -0.56}}, "by_coverage": [{"guests_per_nm2": 0.99, "guests'_spacing_along_their_rows_and_between_those_A": [10.2, 9.9], "doubts": ["Some of these results are doubtful; see the notes after them."], "results": {"r²SCAN": {"specific_resistance_fOhm_m2": 0.419, "conductance_per_fOhm_m2": 0.8967, "perfect_crystal's_ballistic_conductance_per_fOhm_m2": 1.44, "percent_of_channels_reflected": 37.5, "program's_estimate_of_the_k_sum's_error_in_the_conductance_percent": 0.7}, "PBEsol": {"specific_resistance_fOhm_m2": 0.387, "conductance_per_fOhm_m2": 0.9551, "perfect_crystal's_ballistic_conductance_per_fOhm_m2": 1.52, "percent_of_channels_reflected": 37.0, "program's_estimate_of_the_k_sum's_error_in_the_conductance_percent": 0.8}, "LAK": {"specific_resistance_fOhm_m2": 0.427, "conductance_per_fOhm_m2": 0.8804, "perfect_crystal's_ballistic_conductance_per_fOhm_m2": 1.41, "percent_of_channels_reflected": 37.6, "program's_estimate_of_the_k_sum's_error_in_the_conductance_percent": 0.8}}, "clean_boundary's_specific_resistance_fOhm_m2": {"r²SCAN": 0.345, "PBEsol": 0.318, "LAK": 0.35}, "added_resistance_fOhm_m2": {"r²SCAN": 0.073, "PBEsol": 0.069, "LAK": 0.076}, "added_as_percent_of_the_clean": {"r²SCAN": 21, "PBEsol": 22, "LAK": 22}, "agreement": "All 3 methods with a value have it raise the resistance, by 21% to 22%.", "in_r²SCAN": {"guest's_neighbours_within_1.25_times_its_shortest_bonds_A": {"Al": [1.82, 1.85]}, "widening_over_the_clean_boundary_A": -0.01, "grains'_slide_from_the_start_A": 0.04, "largest_change_in_a_distance_under_3.5_A_from_the_start_A": 0.06, "guest's_Bader_charge_e": "left out, as the program doubted its basins"}, "notes_on_the_results": {"doubts": ["In r²SCAN and PBEsol and LAK this cell or the clean one lacks the second, refined self-consistent run, so their difference is less sure."]}}, {"guests_per_nm2": 3.96, "guests'_spacing_along_their_rows_and_between_those_A": [4.0, 6.3], "doubts": ["Some of these results are doubtful; see the notes after them."], "results": {"r²SCAN": {"specific_resistance_fOhm_m2": 0.806, "conductance_per_fOhm_m2": 0.6659, "perfect_crystal's_ballistic_conductance_per_fOhm_m2": 1.44, "percent_of_channels_reflected": 53.7, "program's_estimate_of_the_k_sum's_error_in_the_conductance_percent": 0.7}, "PBEsol": {"specific_resistance_fOhm_m2": 0.759, "conductance_per_fOhm_m2": 0.7051, "perfect_crystal's_ballistic_conductance_per_fOhm_m2": 1.52, "percent_of_channels_reflected": 53.5, "program's_estimate_of_the_k_sum's_error_in_the_conductance_percent": 0.7}, "LAK": {"specific_resistance_fOhm_m2": 0.828, "conductance_per_fOhm_m2": 0.6508, "perfect_crystal's_ballistic_conductance_per_fOhm_m2": 1.41, "percent_of_channels_reflected": 53.9, "program's_estimate_of_the_k_sum's_error_in_the_conductance_percent": 0.7}}, "clean_boundary's_specific_resistance_fOhm_m2": {"r²SCAN": 0.345, "PBEsol": 0.318, "LAK": 0.35}, "added_resistance_fOhm_m2": {"r²SCAN": 0.46, "PBEsol": 0.441, "LAK": 0.477}, "added_as_percent_of_the_clean": {"r²SCAN": 133, "PBEsol": 139, "LAK": 136}, "agreement": "All 3 methods with a value have it raise the resistance, by 133% to 139%.", "in_r²SCAN": {"guest's_neighbours_within_1.25_times_its_shortest_bonds_A": {"Al": [1.83, 1.87]}, "widening_over_the_clean_boundary_A": 0.03, "grains'_slide_from_the_start_A": 0.4, "largest_change_in_a_distance_under_3.5_A_from_the_start_A": 0.43, "guest's_Bader_charge_e": "left out, as the program doubted its basins"}, "notes_on_the_results": {"doubts": ["From its start at the searched site the grains slid by 0.4 Å, and neighbours' distances changed by up to 0.4 Å. So the boundary has changed its form, and the added resistance includes that.", "In r²SCAN and PBEsol and LAK this cell or the clean one lacks the second, refined self-consistent run, so their difference is less sure."]}}], "the_boundary": {"about": "In r²SCAN, for the clean boundary in the periodic bicrystal. A bond joins atoms within 3.41 Å. An atom is disturbed if its neighbours lie, as a root mean square, over a tenth of the shortest bond from their places in either grain.", "lattice_constants_A": [3.995, 3.995, 3.995], "energy_J_m2": 0.631, "excess_volume_A3_per_A2": 0.43, "repeat's_area_A2": 25.2, "the_boundary's_plane_is": "a mirror", "disturbed_atoms_per_nm2": 23.8, "net_bonds_missing_per_nm2": 11.9, "shortest_distances_A": {"bicrystal": {"Al–Al": 2.57}, "bulk": {"Al–Al": 2.82}}}, "structure_at_3.96_guests_per_nm2": {"guest's_place_among_the_atoms_between_counted_from_0": 14, "repeat_in_the_plane_A": [[3.9947, 0.0, 0.0], [0.0, 6.3161, 0.0]], "lower_crystal": {"fills_the_heights_below_A": 3.987, "vectors_A": [[-3.9947, 0.0, 0.0], [0.0, -6.3161, 0.0], [1.9973, -1.8948, 0.6316]], "atoms_A": [["Al", 2.998, 0.932, 6.829]]}, "atoms_between_A": [["Al", 3.0, 2.178, 4.306], ["Al", 1.006, 0.275, 4.934], ["Al", 3.003, 4.689, 5.557], ["Al", 1.005, 2.79, 6.187], ["Al", 3.005, 0.887, 6.819], ["Al", 1.008, 5.3, 7.441], ["Al", 3.002, 3.407, 8.09], ["Al", 1.016, 1.516, 8.706], ["Al", 3.016, 5.931, 9.359], ["Al", 1.003, 4.054, 9.984], ["Al", 3.027, 2.13, 10.625], ["Al", 1.036, 0.265, 11.227], ["Al", 2.955, 4.663, 11.925], ["Al", 1.035, 2.766, 12.432], ["F", 0.22, 6.258, 14.001], ["Al", 3.107, 3.005, 14.222], ["Al", 1.194, 4.837, 14.615], ["Al", 3.181, 0.578, 15.421], ["Al", 1.16, 2.424, 16.065], ["Al", 3.179, 4.361, 16.629], ["Al", 1.166, 6.21, 17.255], ["Al", 3.149, 1.809, 17.961], ["Al", 1.156, 3.701, 18.554], ["Al", 3.157, 5.587, 19.188], ["Al", 1.156, 1.168, 19.827], ["Al", 3.159, 3.072, 20.453], ["Al", 1.161, 4.967, 21.081], ["Al", 3.158, 0.549, 21.72], ["Al", 1.163, 2.449, 22.342], ["Al", 3.161, 4.34, 22.97], ["Al", 1.16, 6.243, 23.597], ["Al", 3.161, 1.82, 24.226]], "upper_crystal": {"fills_the_heights_above_A": 24.547, "vectors_A": [[3.9947, 0.0, 0.0], [0.0, 6.3161, 0.0], [-1.9973, 1.8948, 0.6316]], "atoms_A": [["Al", 1.163, 4.991, 21.074]]}}, "run_times": ["r²SCAN relaxation between two leads, in our DFT code (54 atoms): 7 s on one H200.", "r²SCAN relaxation of a bicrystal and its third vector, in our DFT code, 2 runs (176 atoms): 20 to 64 s each on 32 vCPUs (AMD EPYC).", "r²SCAN relaxation between two leads, in our DFT code, 2 runs (54 to 216 atoms): 44 to 130 s each on 32 vCPUs (AMD EPYC, Intel Xeon).", "r²SCAN transmission in our DFT code (320 atoms): 487 s on one H100.", "PBEsol transmission in our DFT code (320 atoms): 384 s on one H100.", "LAK transmission in our DFT code, 2 runs (80 to 320 atoms): 41 to 479 s each on one H100.", "r²SCAN transmission in our DFT code, 2 runs (80 atoms): 386 to 949 s each on 32 vCPUs (AMD EPYC, Intel Xeon).", "PBEsol transmission in our DFT code, 2 runs (80 atoms): 204 to 361 s each on 32 vCPUs (AMD EPYC).", "r²SCAN relaxation of a bicrystal and its third vector, in our DFT code, 2 runs (44 atoms): 29 to 109 s each on 16 vCPUs (Intel Xeon).", "LAK transmission in our DFT code (80 atoms): 1,176 s on 32 vCPUs (Intel Xeon)."]}